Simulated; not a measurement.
{"formula": "LaAgZn", "space_group": "C2/m", "property": "electric field gradients and quadrupole couplings", "method": {"name": "r²SCAN", "program": "dft", "known_error": "In our tests on 74 crystals, 83 quadrupole couplings of various elements lay typically 10% from the measured ones, and within 25% four times in five, though small ones can be far off."}, "notes": ["The gradients are for atoms at rest. Vzz is the tensor's principal value of largest size. A coupling is the size of eQVzz/h, for the isotope's tabulated quadrupole moment Q (Stone, IAEA, INDC(NDS)-0833, 2021)."], "caution": "Some of these results are doubtful; see the notes after them.", "structure": {"cell": {"a": 10.741, "b": 4.741, "c": 7.376, "beta": 131.88}, "sites": [["La", "4i", 0.0326, 0, 0.2863], ["Ag", "4i", 0.3262, 0, 0.28], ["Zn", "4i", 0.3391, 0, 0.8849]], "relaxed_in": "r²SCAN", "starting_structure": "a calculated one from the Alexandria database"}, "values": {"sites": {"La": {"Vzz_1e21_V_per_m2": 6.56, "asymmetry": 0.38, "Vzz_axis": "along c", "isotope": "139La", "quadrupole_coupling_size_MHz": 32.7, "highest_NQR_line_MHz": 6.9}, "Ag": {"Vzz_1e21_V_per_m2": 9.67, "asymmetry": 0.36}, "Zn": {"Vzz_1e21_V_per_m2": 5.54, "asymmetry": 0.03, "isotope": "67Zn", "quadrupole_coupling_size_MHz": 16.3, "highest_NQR_line_MHz": 4.9}}}, "ground_state": {"method": "r²SCAN", "program": "dft", "energy_above_hull_meV_per_atom": 11, "magnetic_order": "none"}, "notes_on_the_results": {"notes": ["At Ag and Zn, a coarser mesh of k-points may change the gradient by up to a quarter, or by 0.04 × 10²¹ V/m² where it is small.", "The remaining notes are on the crystal's structure and ground state.", "The crystal lies 11 meV per atom above another structure of this formula, one built by analogy with a form of CeAgGa, in space group Imm2."]}, "run_times": {"this_property": ["r²SCAN single point with electric field gradients, 2 runs (6 atoms): 25 s (1,440 k-points) and 77 s (2,880 k-points) on 16 vCPUs (Intel Xeon)."]}}